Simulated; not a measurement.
{"formula": "WSi2", "space_group": "P6_222", "property": "surface energy and band edges", "of": {"face": "(1 0 -1 1)", "terminations": ["2 Si, with Si at 0.59 Å beneath it as cut", "Si, with WSi at 0.54 Å beneath it as cut"]}, "method": {"name": "r²SCAN on a slab, with HSE06 for the band edges that are marked so", "program": "dft", "known_error": "In our tests on ten faces, ionisation energies were on average 0.4 eV off in HSE06 and 0.8 in r²SCAN, and up to 1.1 and 1.7 too low (MgO), and seven faces' affinities 0.3 and 0.4 eV off on average, and up to 0.9 and 1.2; the surface energy is untested."}, "notes": ["The band edges given are the crystal's own.", "Broken Si–Si bonds may be left dangling, and a face that rebonds can have a far lower energy and other band edges.", "The surface stress is rough: in our test on one face of a metal, it went from 0.8 to 1.9 N/m with the mesh and the thickness.", "The cut breaks 31.2 W–Si (2.58 to 2.67 Å), 19.8 Si–Si (2.56 to 2.67 Å) and 5.7 W–W (3.18 Å) bonds per nm², for the two new faces together.", "The slab's two sides differ, so its energy and stress are their means, and any pair of numbers is in the order of the terminations.", "The slab is bare and stoichiometric. A learned potential (PET-OMat) chose its cut and starting positions, from which r²SCAN relaxed it, with its middle held. A reconstruction may have been missed.", "The values leave out spin–orbit coupling.", "The remaining notes are on the crystal's structure and ground state.", "A real form can lie above another if it is made at high pressure or temperature. DFT can also misrank two forms, as r²SCAN puts rutile above anatase, and hcp Co above bcc.", "In an intermetallic compound, boride, carbide or silicide of a transition metal, the gap in r²SCAN can be too wide as well as too narrow."], "caution": "Some of these results are doubtful; see the notes after them.", "structure": {"cell": {"a": 4.58, "c": 6.609}, "sites": [["W", "3c", 0.5, 0, 0], ["Si", "6i", 0.1636, 0.3272, 0]], "relaxed_in": "r²SCAN", "starting_structure": "a calculated one from the Materials Project", "slab": {"atoms": 54, "thickness_A": 20.4, "surface_cell": {"a": 4.58, "b": 8.04, "gamma": 73.5}}}, "values": {"mean_surface_energy_J_per_m2": 2.0, "ionisation_energy_eV": [4.58, 4.5], "electron_affinity_eV": [4.45, 4.37], "ionisation_energy_hse06_eV": [4.69, 4.63], "electron_affinity_hse06_eV": [4.26, 4.19], "work_function_eV": [4.91, 4.83], "mean_tensile_surface_stress_averaged_over_directions_N_per_m": 3.3, "outer_atoms_move_out_from_slab_middle_A": [{"Si": -0.02}, {"Si": 0.01}]}, "measured": ["Measured on WSi2 (I4/mmm): work function 4.7 eV (300 K).", "Measured on WSi2 (I4/mmm): work function 4.7 eV (approximate mid-value of reported values).", "Measured on WSi2 (I4/mmm): work function 4.62 eV."], "ground_state": {"method": "r²SCAN", "program": "dft", "energy_above_hull_meV_per_atom": 72, "magnetic_order": "none"}, "notes_on_the_results": {"notes": ["The slab has no gap, because its faces have states of their own or charge passes between them. Moments or a larger reconstruction could open a gap and lower the energy.", "In the slab's middle the Fermi level lies 0.3 eV under the crystal's gap. In a thick crystal, charge would pass between the face and the inside and bend the bands, so the ionisation energy and the affinity may be too low by about as much.", "HSE06 was run on a mesh that is coarse for a slab with no gap, so its band edges are less sure.", "Another cut of this face gives 1.98 J/m², as the mean of its two sides.", "Another cut of this face gives 2.04 J/m².", "The remaining notes are on the crystal's structure and ground state.", "The crystal lies 72 meV per atom above another structure of this formula, a measured one (COD 1532195) in space group I4/mmm."]}, "run_times": {"this_property": ["The learned potential PET-OMat, first guess at the structure, which DFT may not use (9 atoms): 9 s on 4 vCPUs (AMD EPYC).", "The learned potential PET-OMat, screening and relaxations of candidate slabs, 3 runs (at most 128 atoms): from 36 s (1 face) to 4.1 min (14 faces) on 16 vCPUs, summing to 5.6 min.", "r²SCAN relaxation in a fixed cell, 21 runs (cell with vacuum): from 7 s (18 atoms, 25 k-points, 5 steps) to 3.9 min (72 atoms, 20 k-points, 6 steps) on 16 vCPUs, summing to 27 min.", "r²SCAN single point, 28 runs: from 12 s (27 atoms, 20 k-points, cell with vacuum) to 4.8 min (108 atoms, 42 k-points, cell with vacuum) on 16 vCPUs, summing to 42 min.", "r²SCAN single point, 9 runs: from 11 s (18 atoms, 25 k-points, cell with vacuum) to 5.5 min (18 atoms, 840 k-points) on 4 vCPUs, summing to 9.3 min.", "HSE06 single point with band energies (9 atoms, 144 k-points, bands at 3 k-points): 25 s on 16 vCPUs (AMD EPYC).", "r²SCAN single point with band energies, 2 runs (9 atoms, bands at 1 k-point): 6 s (144 k-points) and 8 s (245 k-points) on 4 vCPUs (AMD EPYC).", "HSE06 single point, 7 runs (cell with vacuum): from 75 s (18 atoms, 25 k-points) to 2.0 h (72 atoms, 9 k-points) on 16 vCPUs, summing to 3.1 h.", "Together these used 70 vCPU-hours.", "These runs were for 7 cuts of its faces together."]}}